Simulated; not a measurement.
{"formula": "YRuH5", "space_group": "Immm", "property": "Bader charges", "method": {"name": "r²SCAN, with Bader's analysis of the density", "program": "our DFT code", "known_error": "In our tests on over 100 crystals, our DFT code's and VASP's mean charges of an element differed by 0.01 e in the median, and by about 0.3 e at most, in perchlorates, where our DFT code's match a calculation with all the electrons."}, "notes": ["A Bader charge is not an oxidation state: in a salt it's usually smaller, and in an alloy it also counts how the atoms share the space.", "Our own script averages the atoms' charges, and gives any maximum of the density on a bond between two like atoms of a non-metal or metalloid to those atoms."], "caution": "The crystal's structure or ground state is in some doubt; see the notes after the results.", "values": {"mean_charges_e": {"Y": 2.03, "Ru": 0.15, "H": -0.44}, "mean_basin_volumes_Å3": {"Y": 13.9, "Ru": 16.6, "H": 6.0}}, "structure": {"cell": {"a": 3.552, "b": 4.881, "c": 6.956}, "sites": [["Y", "2a", 0, 0, 0], ["Ru", "2c", 0.5, 0.5, 0], ["H", "2d", 0.5, 0, 0.5], ["H", "8l", 0, 0.2559, 0.3383]], "relaxed_in": "r²SCAN", "starting_structure": "a calculated one from the Alexandria database"}, "ground_state": {"method": "r²SCAN", "program": "our DFT code", "energy_above_hull_meV_per_atom": 41, "magnetic_order": "none"}, "notes_on_the_results": {"notes": ["The remaining notes are on the crystal's structure and ground state.", "In r²SCAN, a gap as narrow as this crystal's is often half the real one, or less."]}, "run_times": {"this_property": ["Our DFT code, r²SCAN single point with Bader charges (7 atoms, 720 k-points): 7 s on 4 vCPUs (Intel Xeon)."]}}